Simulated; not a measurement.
{"formula": "ZnWN2", "space_group": "P6_3/mmc", "property": "point defect", "of": {"defect": "N vacancy"}, "method": {"name": "DD-RSH-CAM supercell at one k-point, with the atoms held where r²SCAN left them after a search in PBEsol, and corrected for its size", "program": "VASP 6.6.1, with our DFT code for the band gap and the permittivities, our DFT code for the step to the valence-band top, and pydefect 0.10.1 for the correction", "known_error": "Seven anion vacancies' levels were 0.2 eV from measured ones on average. Any check of this hybrid's levels against measurement, here or in the notes, used r²SCAN's step from the supercell's highest filled level to the valence-band top. None was repeated with the hybrid's own step, which is used here. That step is calculated in our DFT code, and is taken to be the same in VASP."}, "notes": ["Charges from +3 to −3 were calculated, in a supercell of 96 atoms whose images lie 10.1 Å apart. There, at one mean-value k-point, away from Γ, VASP relaxed 15 defect structures with PBEsol, and then, with r²SCAN, the best at each charge that the defect held. A relaxation stops, often at its first step in the second functional, once it is predicted to gain under 4 meV more in the first or 8 meV in the second, and that gain is counted. One that runs out of steps may have up to 50 meV left. The size correction (after Kumagai and Oba) uses a static permittivity of 18 to 36 by axis.", "Each charge's spin was chosen at a k-point that splits degenerate levels, and in PBEsol unless another came close there, so a higher one may be the true one."], "caution": "Some of these results are doubtful; see the notes after them.", "values": {"host_band_gap_eV": 0.84, "stable_charges": [1, 0, -1], "transition_levels": [{"charges": "+1/0", "above_valence_band_eV": 0.29, "below_conduction_band_eV": 0.55}, {"charges": "0/-1", "above_valence_band_eV": 0.42, "below_conduction_band_eV": 0.42}]}, "structure": {"cell": {"a": 2.904, "c": 10.768}, "sites": [["Zn", "2a", 0, 0, 0], ["W", "2c", "1/3", "2/3", 0.25], ["N", "4f", "1/3", "2/3", 0.6294]], "relaxed_in": "r²SCAN", "starting_structure": "a calculated one from the Open Quantum Materials Database"}, "ground_state": {"method": "r²SCAN", "program": "our DFT code", "energy_above_hull_meV_per_atom": 35, "magnetic_order": "none"}, "notes_on_the_results": {"notes": ["VASP then ran DD-RSH-CAM on six of the defect's structures and on the perfect cell, with the atoms held. Those are the states that were stable in r²SCAN or might become so, and the hybrid hasn't tested any other charge. The valence-band top is the perfect cell's highest level, moved by DD-RSH-CAM's own step from its k-point to the true top, and the gap of 0.8 eV is DD-RSH-CAM's by our DFT code. These values leave out spin–orbit coupling, which hardly changes the ground state's gap. The step from the perfect cell's highest filled level to the valence-band top is 0.42 eV, by two DD-RSH-CAM runs in our DFT code on r²SCAN's structures: the perfect supercell at its one k-point, and the crystal's own cell on a k-mesh. Having only one k-point shifts that level, usually downwards through the exact exchange, and counting the step from it cancels that error. DD-RSH-CAM's share of exact exchange falls from 100% at short range to 8% at long range, which is the inverse of the crystal's electronic permittivity, and is half way between at 0.3 Å. Where a band edge is made of d levels whose shell isn't full, DD-RSH-CAM's gap can be far too wide: by 1 to 3 eV in the monoxides from MnO to NiO (Liu et al., 2020, J. Phys.: Condens. Matter 32, 015502). In our tests it is 0.7 eV too wide in TiO₂, whose shell is empty, and in LiCoO₂, whose cobalt has no moment, it is 6.5 eV where HSE06 gives 4.2.", "As the Fermi level rises through the gap, the defect's charge goes from +1 to 0, then −1. (+1/0) lies 0.29 eV above the valence-band top and 0.55 eV below the conduction-band bottom. (0/−1) lies 0.42 eV above the valence-band top and 0.42 eV below the conduction-band bottom.", "Counting from the valence-band top, the study from r²SCAN's energies, in HSE06's gap of 1.0 eV, has (+1/0) at 0.31 eV; (0/−1) at 0.47 eV; (−1/−2) at 0.86 eV. That puts (+1/0) 0.65 eV, (0/−1) 0.49 eV and (−1/−2) 0.10 eV below HSE06's conduction-band bottom.", "At a charge of +1, its 3 nearest W (at first 2.12 Å away) move by under 0.05 Å on average, and its 3 nearest Zn (at first 2.18 Å away) move about 0.1 Å inwards. At a charge of 0, with one unpaired electron and 71% of the atoms' spin on two W, its 3 nearest W (at first 2.12 Å away) move by under 0.05 Å on average, and its 3 nearest Zn (at first 2.18 Å away) move about 0.2 Å inwards. At a charge of −1, with two unpaired electrons and 73% of the atoms' spin on three W, its 3 nearest W (at first 2.12 Å away) move by under 0.05 Å on average, and its 3 nearest Zn (at first 2.18 Å away) move about 0.25 Å inwards.", "The charge 0 is stable by only 0.07 eV, which is within this method's error, so it may not be stable at all.", "The remaining notes are on the crystal's structure and ground state.", "Another structure of this formula, one built by analogy with a form of ZnMoN₂, in space group P6_3mc, lies 24 meV per atom below the crystal.", "In r²SCAN, a gap as narrow as this crystal's is often half the real one, or less."]}, "run_times": {"this_property": ["Our DFT code, r²SCAN DFPT permittivity and Born charges with their ground state (8 atoms, 243 k-points, further k-points of its own for the field's response): 18 s on 4 vCPUs (AMD EPYC).", "Our DFT code, RPA@r²SCAN dielectric matrix at one q-point with its ground state (8 atoms, 9 k-points, 706 empty bands, 150 eV screening cutoff): 4 s on 4 vCPUs (AMD EPYC).", "Our DFT code, DD-RSH-CAM single point, 2 runs (8 atoms, 243 k-points): 18 to 23 s each on 16 vCPUs (AMD EPYC).", "Our DFT code, DD-RSH-CAM's screened stand-in single point with band energies (8 atoms, 243 k-points, bands at 2 k-points): 26 s on 16 vCPUs (AMD EPYC).", "Our DFT code, r²SCAN single point (8 atoms, 192 k-points): 8 s on 4 vCPUs (Intel Xeon Platinum 8375C).", "Our DFT code, HSE06 single point with band energies (8 atoms, 243 k-points, bands at 2 k-points): 37 s on 16 vCPUs (AMD EPYC).", "Our DFT code, HSE06 single point (8 atoms, 243 k-points): 33 s on 16 vCPUs (Intel Xeon).", "Our DFT code, r²SCAN single point with band energies (8 atoms, 300 k-points, bands at 4 k-points): 6 s on 4 vCPUs (AMD EPYC).", "Our DFT code, r²SCAN DFPT Γ-point phonons, permittivity and Born charges with their ground state (8 atoms, 243 k-points, further k-points of its own for the field's response): 15 s on 16 vCPUs (AMD EPYC).", "pydefect, finite-size charge corrections, 28 runs: 2 to 9 s each on 4 vCPUs, summing to 93 s.", "Our DFT code, DD-RSH-CAM single point of the perfect supercell for the step to the valence-band top (96 atoms, 1 k-point): 40 s on 16 vCPUs (Intel Xeon).", "Our DFT code, DD-RSH-CAM single point with band edges for the step to the valence-band top (8 atoms, 300 k-points): 14 s on 16 vCPUs (Intel Xeon).", "Its runs, timed or not, include those on the perfect crystal, and the semilocal search for the defect's structures."]}}